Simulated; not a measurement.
{"formula": "SiAs2", "space_group": "Pa-3", "property": "relaxed structure and ground state", "method": {"name": "LDA", "program": "dft", "in_general": "The crystal is relaxed with density functional theory in a plane-wave PAW code, using LDA, the local density approximation, with spin. DFT starts from a learned potential's guess (PET-MAD or PET-OMat) where that lies near the starting structure, and from the starting structure too where the guess goes far. A few collinear magnetic orders are tried wherever a moment survives, and the relaxation keeps the starting symmetry unless such an order lowers it. All this is at 0 K, for perfectly ordered crystals, without zero-point energy, spin–orbit coupling, a Hubbard U or long-range dispersion forces.", "caveats": ["Its PAW files were made for PBE, and in tests two programs' LDA formation energies typically differed by 0.01 eV per atom, and by 0.02 in oxides."]}, "structure": {"cell": {"a": 5.986}, "sites": [["Si", "4a", 0, 0, 0], ["As", "8c", 0.384, 0.384, 0.384]], "relaxed_in": "LDA", "starting_structure": "a calculated one from the Materials Project", "before_relaxation": {"space_group": "Pa-3", "cell": {"a": 6.104}, "sites": [["Si", "4a", 0, 0, 0], ["As", "8c", 0.3843, 0.3843, 0.3843]]}}, "values": {"volume_Å3_per_atom": 17.87, "density_g_per_cm3": 5.51, "formation_energy_eV_per_atom": -0.017, "band_gap_eV": 0.0, "magnetic_order": "none"}, "notes_on_the_results": {"notes": ["Relaxed SiAs₂: space group Pa-3, 12 atoms in the primitive cell, 17.87 Å³ per atom, 5.51 g/cm³", "Neighbours: Si has 6 As at 2.50 Å [SiAs₆ octahedron, angles 86 to 94°]. As has 1 As at 2.40 Å and 3 Si at 2.50 Å.", "Formation energy: −0.017 eV per atom, from Si (space group Fd-3m) and grey As (space group R-3m).", "Magnetism: no moments survive from a start with parallel spins.", "Band gap (LDA): none, so it is a metal. Its electrons could fill whole bands, but these overlap the next by at least 1.00 eV. The density of states at the Fermi level, averaged over about 0.1 eV, is 0.17 per eV per atom."]}, "run_times": {"this_calculation": ["LDA single point, 4 runs (12 atoms): from 5 s (54 k-points, spin-polarised) to 10 s (250 k-points, spin-polarised, light settings) on 4 vCPUs, summing to 30 s.", "LDA relaxation (12 atoms, 250 k-points, 4 steps): 8 s on 4 vCPUs (AMD EPYC).", "LDA single point with band energies (12 atoms, 250 k-points, bands at 69 k-points): 19 s on 4 vCPUs (Intel Xeon).", "Together these used 3.8 vCPU-minutes."]}}